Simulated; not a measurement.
{"formula": "Sr2Pt4CuGe3", "space_group": "P-4m2", "property": "Bader charges", "method": {"name": "r²SCAN, with Bader's analysis of the density", "program": "our DFT code", "known_error": "In our tests on over 100 crystals, our DFT code's and VASP's mean charges of an element differed by 0.01 e in the median, and by about 0.3 e at most, in perchlorates, where our DFT code's match a calculation with all the electrons."}, "notes": ["Sites are numbered by element in the order of the structure's list, and are given only where an element's atoms differ by 0.05 e or more.", "A Bader charge is not an oxidation state: in a salt it's usually smaller, and in an alloy it also counts how the atoms share the space.", "Our own script averages the atoms' charges, and gives any maximum of the density on a bond between two like atoms of a non-metal or metalloid to those atoms.", "Electrons between the atoms, as in an electride, count as an atom's unless the density has a maximum there.", "The values leave out spin–orbit coupling."], "values": {"mean_charges_e": {"Sr": 1.44, "Pt": -1.0, "Cu": 0.15, "Ge": 0.33}, "charges_of_unlike_sites_e": {"Pt1": -0.85, "Pt2": -0.85, "Pt3": -1.15, "Ge1": 0.25, "Ge2": 0.37}, "mean_basin_volumes_Å3": {"Sr": 17.4, "Pt": 24.0, "Cu": 13.8, "Ge": 16.2}}, "structure": {"cell": {"a": 4.375, "c": 10.112}, "sites": [["Sr", "2g", 0, 0.5, 0.2568], ["Pt", "1a", 0, 0, 0], ["Pt", "1b", 0.5, 0.5, 0], ["Pt", "2g", 0, 0.5, 0.6275], ["Cu", "1c", 0.5, 0.5, 0.5], ["Ge", "1d", 0, 0, 0.5], ["Ge", "2g", 0, 0.5, 0.8731]], "relaxed_in": "r²SCAN", "starting_structure": "a calculated one from the Alexandria database"}, "ground_state": {"method": "r²SCAN", "program": "our DFT code", "energy_above_hull_meV_per_atom": 9, "magnetic_order": "none"}, "run_times": {"this_property": ["Our DFT code, r²SCAN single point with Bader charges (10 atoms, 486 k-points): 56 s on 4 vCPUs (AMD EPYC)."]}}